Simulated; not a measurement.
{"material": "amorphous Ca₄₀Al₃₈Si₂₂ oxide", "nominal_atomic_percent": {"Al": 15.77, "Ca": 16.6, "O": 58.51, "Si": 9.13}, "how_its_cells_were_made": "The learned potential PET-MAD-S 1.6 cooled 6 melts of about 101 atoms (starting temperature 3800 to 4000 K) at 83 to 88 K/ps, with its pressure corrected to DFT's, to 45% of their starting temperature, and then to 300 K in a few ps. VASP, in r²SCAN+rVV10 without spin, then relaxed each glass's atoms and volume at 0 K. Springs kept the hot anions from pairing. So fast a quench leaves more disorder than a real glass has, and the composition may really crystallise or unmix.", "cell": "Number 3 of 6. One cell's values scatter about the glass's.", "atoms_in_the_cell": {"Al": 16, "Ca": 17, "O": 59, "Si": 9}, "structure": {"method": "A learned potential's quench, last relaxed in r²SCAN+rVV10 by our DFT code.", "cubic_cell_side_angstrom": 10.926, "positions_angstrom": {"Al": [[9.2, 2.59, 6.41], [7.12, 4.68, 1.44], [1.47, 0.35, 2.4], [2.41, 4.26, 5.09], [3.01, 8.98, 3.41], [8.95, 7.55, 4.14], [0.37, 9.01, 8.67], [2.17, 6.81, 9.98], [2.95, 6.99, 1.76], [0.25, 9.8, 4.63], [2.53, 5.96, 7.19], [2.71, 8.88, 6.47], [4.68, 5.5, 0.12], [1.09, 6.25, 4.1], [4.43, 0.73, 2.16], [5.08, 3.99, 6.7]], "Ca": [[10.42, 5.59, 0.98], [10.35, 9.74, 0.58], [7.5, 7.72, 1.0], [5.56, 7.35, 8.3], [7.71, 4.3, 9.23], [5.77, 6.62, 3.92], [2.59, 3.65, 1.91], [6.48, 1.4, 6.42], [10.39, 5.29, 7.75], [5.2, 2.04, 10.06], [1.94, 0.89, 7.25], [3.06, 9.99, 10.64], [9.3, 4.51, 3.79], [2.49, 3.67, 9.36], [8.85, 1.02, 8.93], [7.97, 10.34, 3.6], [8.27, 9.24, 7.29]], "O": [[6.43, 5.51, 0.01], [7.56, 8.18, 3.28], [10.1, 10.16, 9.18], [9.51, 3.18, 8.01], [1.49, 9.6, 7.47], [4.23, 9.95, 6.55], [4.39, 2.34, 2.86], [6.29, 4.21, 3.0], [9.94, 1.78, 10.86], [8.18, 9.87, 1.12], [1.59, 5.72, 8.67], [7.7, 7.81, 9.33], [1.34, 4.59, 3.63], [1.4, 5.74, 5.84], [5.88, 3.28, 8.07], [4.55, 8.63, 4.3], [8.11, 5.75, 7.55], [2.37, 7.18, 3.41], [1.46, 8.41, 9.92], [3.91, 0.92, 0.54], [8.13, 6.21, 4.96], [3.4, 7.4, 7.0], [6.35, 8.33, 6.28], [7.09, 0.9, 10.51], [8.62, 0.97, 6.61], [3.92, 6.51, 9.81], [8.3, 5.77, 2.02], [1.83, 6.16, 0.68], [3.08, 10.8, 3.03], [1.18, 1.68, 9.15], [1.14, 0.49, 0.65], [1.89, 9.11, 4.92], [3.37, 4.43, 6.88], [4.48, 6.18, 1.74], [7.8, 3.35, 0.47], [8.33, 1.3, 1.98], [3.89, 4.59, 4.11], [6.44, 10.69, 7.92], [6.24, 10.66, 4.94], [3.15, 8.71, 1.6], [10.41, 6.69, 3.65], [9.48, 5.61, 9.78], [8.0, 3.76, 5.74], [10.32, 2.83, 5.06], [10.16, 7.66, 8.28], [3.99, 0.85, 8.39], [1.14, 1.89, 3.13], [5.32, 2.91, 5.29], [0.5, 0.49, 5.33], [6.06, 0.08, 2.07], [9.62, 9.01, 5.02], [1.19, 3.25, 0.24], [5.91, 5.45, 6.13], [4.56, 9.23, 9.12], [9.93, 3.49, 1.98], [9.69, 7.7, 0.14], [0.29, 10.06, 2.88], [1.94, 2.62, 5.57], [4.06, 3.88, 10.89]], "Si": [[7.31, 0.29, 1.04], [5.45, 9.38, 5.45], [9.19, 7.22, 9.59], [9.04, 2.51, 1.13], [0.68, 1.81, 10.67], [0.72, 1.98, 4.68], [5.05, 3.47, 3.79], [4.87, 10.44, 8.13], [7.54, 5.29, 6.15]]}}, "density": {"method": "The volume that VASP's r²SCAN+rVV10 gave after the learned potential's quench.", "known_error": "It was 4% from the measured density (root mean square) in 45 oxide glasses and dense films.", "g_per_cm3": 2.94}, "thermal_conductivity": {"method": "Calculated by the harmonic theory of Allen and Feldman, in r²SCAN+rVV10 without spin, by our plane-wave PAW DFT code. That relaxed the cell's atoms again at its volume, to 0.003 eV/Å, and found its force constants by perturbation theory, at 500 eV and Γ. They were interpolated to 4×4×4 wavevectors, with the long-ranged forces of the Born charges. A mode's diffusivity sums its couplings to the others by the heat flux, and we gave that sum's delta function a Gaussian's standard deviation of 1.2 meV, which is four spacings of the lower half of the modes. The modes have Bose–Einstein statistics, and the structure is frozen at every temperature. Anharmonicity, the long free paths of sound waves, any electrons' heat and a film's interfaces are left out.", "known_error": "It usually reads low, and it failed its check on films. For about 55 bulk oxide glasses at room temperature, it gave a median 0.8 of the measured value, and 0.65 to 1.1 for eight in ten. About a quarter of those were measured as diffusivities, which we multiplied by our own heat capacities. For 19 oxide and nitride films the median was 0.8 too, but that range was 0.5 to 1.6, and it predicted the changes between one laboratory's films no better than assuming none. In–Zn and In–Ga–Zn oxides read 0.45 to 0.75, and no oxide of Hf or Zr could be checked. Other temperatures are nearly unchecked, and the cold values can be much lower still, as Si₃N₄'s was at 100 K.", "at_300_k_w_per_m_k": 0.984, "along_x_y_and_z_at_300_k_w_per_m_k": [0.996, 1.02, 0.935], "by_temperature_w_per_m_k": {"100 K": 0.505, "150 K": 0.704, "200 K": 0.834, "250 K": 0.922, "300 K": 0.984, "400 K": 1.06, "500 K": 1.11, "600 K": 1.13}}, "dielectric_response": {"method": "Perturbation theory in r²SCAN+rVV10 by our DFT code, on a shifted 2×2×2 mesh, with the ions' part from the harmonic modes at Γ. One soft mode can dominate that part in a cell.", "known_error": "These weren't themselves checked against measurements. In 356 oxide cells both constants were a median 2% above those of a method in VASP, whose static constant erred by about 25% against measured oxides. That one was 1.6 to 1.8 times too high for five of nine films with much La or Zr, and only 0.4 to 0.6 of the four highest measured constants, those of Nb₂O₅, SrTa₂O₆, LaLuO₃ and a bismuth borate.", "electronic_dielectric_constant": 2.81, "static_dielectric_constant": 9.36, "mean_born_charges_e": {"Al": 2.58, "Ca": 2.36, "O": -1.84, "Si": 3.01}}, "run_times": ["r²SCAN+rVV10 relaxation, perturbation theory with a field and Allen–Feldman sums in our DFT code (101 atoms): 448 s on 16 vCPUs (AMD EPYC)."]}